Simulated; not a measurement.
{"fragment": "Ta(NH3)I3", "formula": "TaH3NI3", "face": "ε-TaN(10-11)", "about": "Part of a network of reactions for the thermal atomic layer deposition of TaN on itself. The slab was cut from the crystal at rev-vdW-DF2's lattice (a = 5.210, c = 2.913 Å), and is 9.2 Å thick, with its lowest 58% of atoms held and N outermost. In rev-vdW-DF2 it had the lowest surface energy of 12 endings with the film's own formula, of 4 low-index faces that aren't polar, each in its smallest cell. In rev-vdW-DF2's tests of this slab with Cl, CO and an adatom, a finer k-mesh than the energies' moved an energy of adsorption by up to 0.02 eV (0.7%), a wider cell (where the site was the same) by 0.006 eV (0.3%), and more held layers by 0.03 eV (1.1%), where the percentages are of those energies' mean size. Vibrations are taken on a rigid slab, so by the reduced mass the stretch of a bond to one of its N, other than H's, can be a quarter or more too low. The film is taken to be this form of the crystal, though it may grow in another, or be amorphous.", "method": "Plane-wave PAW DFT. rev-vdW-DF2 made the structures and vibrations, from starts that learned potentials proposed, and r²SCAN+rVV10, optB88-vdW and RPBE are single points on those structures. optB88-vdW is close kin to rev-vdW-DF2, so their agreement shows little, and RPBE has no dispersion, so it binds large fragments too weakly. A star marks what is adsorbed. Each fragment is alone in its cell on a clean face, where a film that grows is crowded and rough. Energies are electronic, with no zero-point energy unless they say so. The slab is Ta48N48, with its lowest 56 atoms held, in a cell of 1.12 nm² by 27.5 Å, with a dipole correction. Its k-mesh is 2×2 shifted for structures and 3×3 shifted for energies, which are extrapolated from a Gaussian smearing of 0.2 eV. Each energy had a search for lower electronic states. rev-vdW-DF2's also tested for a magnet, and the other methods have spin only where it found one. Free molecules and solids were relaxed in rev-vdW-DF2 too, in cells and meshes of their own, and each method has one cutoff for them and the slab. Atoms count as bonded within 1.22 times the sum of their covalent radii plus 0.1 Å, and hollows of different stacking aren't told apart. Wavenumbers are with the slab held still, so by the reduced mass the stretch of a bond to one of its atoms is too low, by up to about half where that atom is much the lighter.", "search": "The learned potential PET-MAD relaxed 112 starts, which were made by docking it at random sites. It then tried 96 changes to the lowest. Another learned potential relaxed 144 more starts. DFT relaxed 6 of the proposed structures.", "known_errors": ["Against 9 binding energies of H, O and small molecules on Ru, Rh and Ir, derived from measurements, the mean absolute error was 0.33 eV (29% of the mean size) in rev-vdW-DF2, 0.49 (43%) in r²SCAN+rVV10, 0.33 (29%) in optB88-vdW and 0.29 (25%) in RPBE. In rev-vdW-DF2, all of them were too strong. RPBE's error is mostly that of NH₃ and two alkanes, which it binds too weakly or not at all. In rev-vdW-DF2, 7 differences between them of over 0.2 eV (0.61 on average) were 25% off, and 100% had the right sign. So rev-vdW-DF2 missed our pass mark (0.2 eV and 25%, with differences under 50% off and 85% right in sign). Trends between faces are barely tested. No measured case had a halogen, a precursor or a large ligand, or was on Mo or a compound.", "In all 26 whole reactions that were checked against tabulated enthalpies (of metal halides, carbonyls and RuO₄), all four methods put the way from the gaseous precursor to the film too far uphill, by a mean 1.6 to 1.9 eV a molecule (47% to 57% of the mean size). Their spread doesn't show this error, and how it's shared among the steps is unknown.", "A random 75 early fragments were searched again, about three times as hard and from another seed. In rev-vdW-DF2 that found a state over 0.1 eV lower (3% of a mean formation energy) in 6 of them, by at most 0.8 eV. The larger ones among them had had about 50 to 65 starts on PET-MAD, where later ones have 112."], "first_starts_that_became_something_else_on_PET-MAD": {"Ta(NH3)I2* + I*": 36, "Ta(NH3)I* + 2 I*": 7, "TaI2* + NH3* + I*": 4}, "formation_energy_eV": {"reaction": "Ta(solid) + 3 HI(g) + NH3(g) → Ta(NH3)I3* + 1.5 H2(g)", "rev-vdW-DF2": -7.3, "r²SCAN+rVV10": -7.93, "optB88-vdW": -7.59, "RPBE": -5.15, "range": "2.78 eV, 40% of their mean size (0.63 eV without RPBE)", "signs": "agree"}, "in_rev-vdW-DF2": {"bonded": "Ta to 1 N and 3 Ta; I to 1 Ta (×2); I to 2 Ta", "bonds_to_the_slab_Å": {"Ta1–N(s)": [2.02], "Ta1–Ta(s)": [2.62, 3.35, 3.53], "I2–Ta(s)": [2.9], "I3–Ta(s)": [2.93, 3.23], "I4–Ta(s)": [2.87]}, "own_bonds_Å": {"Ta1–I2": 2.85, "Ta1–I3": 3.22, "Ta1–I4": 2.88, "Ta1–N5": 2.29, "N5–H6": 1.04, "N5–H7": 1.03, "N5–H8": 1.03}, "bader_charge_e": -0.18, "bader_charges_e": {"Ta1": 1.31, "I2": -0.49, "I3": -0.52, "I4": -0.51, "N5": -1.14, "H6": 0.42, "H7": 0.37, "H8": 0.38}, "work_function_eV": {"clean": 4.28, "with_it": 3.62}, "d_band_centre_of_the_bonded_atoms_when_clean_eV": 0.88, "largest_move_of_a_slab_atom_Å": 0.09, "wavenumbers_cm-1": "36 40 44 62 65 73 96 101 108 123 136 140 168 173 229 361 602 674 1245 1561 1575 3193 3299 3404", "poses_and_their_eV_above_it_on_the_structures_mesh": [["Ta to 1 N and 3 Ta; I to 1 Ta (×2); I to 2 Ta", 0.0], ["Ta to 2 N and 3 Ta; I to 3 Ta; I to 2 Ta", 0.28]], "structure_Å": "Ta1 0.00 0.00 1.34; I2 -1.61 -2.12 2.36; I3 2.95 -1.18 1.85; I4 -2.21 1.72 2.04; N5 1.16 1.74 2.27; H6 0.80 2.65 1.92; H7 2.16 1.72 2.05; H8 1.08 1.73 3.29; Ta(s) -0.08 0.13 -1.28; Ta(s) -1.31 2.72 -0.49; Ta(s) -1.34 -2.45 -0.50; N(s) 0.40 -1.51 0.04; Ta(s) 1.88 -2.54 -0.88; Ta(s) 4.09 0.13 -0.50"}, "doubts": ["Some of these results are doubtful; see the notes after them."], "notes_on_the_results": {"doubts": ["In DFT 3 of its 6 starts didn't stay whole, and the lowest of those became Ta(NH3)I2* + I*, so this minimum may be a high and short-lived one, whose energy is no guide to how strongly the face binds it."]}, "run_times": ["a search for a fragment's poses with the learned potential PET-MAD (104 atoms): 1,412 s on 16 vCPUs (Intel Xeon).", "relaxations with a learned potential, and not DFT (104 atoms): 33 s on one shared H100.", "rev-vdW-DF2 relaxation of a slab, 7 runs (96 to 104 atoms): 72 to 1,192 s each on 16 vCPUs (AMD EPYC, Intel Xeon).", "rev-vdW-DF2 single point on a slab, with a search for lower electronic states, 3 runs (96 to 104 atoms): 88 to 692 s each on 16 vCPUs (AMD EPYC, Intel Xeon).", "r²SCAN+rVV10 single point on a slab, with a search for lower electronic states, 2 runs (96 to 104 atoms): 250 to 280 s each on 16 vCPUs (AMD EPYC).", "optB88-vdW single point on a slab, with a search for lower electronic states, 2 runs (96 to 104 atoms): 110 to 127 s each on 16 vCPUs (AMD EPYC, Intel Xeon).", "RPBE single point on a slab, with a search for lower electronic states, 2 runs (96 to 104 atoms): 103 to 132 s each on 16 vCPUs (Intel Xeon).", "rev-vdW-DF2 force constants of an adsorbate by finite differences in the DFT code, 2 runs (104 atoms): 1,110 to 1,952 s each on 16 vCPUs (AMD EPYC, Intel Xeon)."]}